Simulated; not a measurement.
{"formula": "Ca2PdGa", "space_group": "P2_1/m", "property": "relaxed structure and formation energy", "method": {"name": "r²SCAN", "program": "dft", "known_error": "On alloys and other crystals with few anions or none in our tests, it missed measured formation enthalpies by 0.05 eV per atom and volumes by 1.5% on average. Its competing phases and elements may have used any of our builds. Put on one zero, their energies agreed within 0.13 meV per atom in nine of ten, but about one magnetic run in fifty ended in another state."}, "notes": ["A learned potential took the relaxation's first steps, and DFT finished it. No distortion of lower symmetry was looked for, except any that an order of spins or orbitals brings, so the crystal may be unstable against one.", "The hull is built from a list of measured and predicted phases of these elements, in the same method. Most of those were relaxed by a learned potential and then loosely by DFT, which in a few left the potential's cell as it was.", "In our tests the cohesive energies of 22 transition metals missed by 0.4 eV per atom on average, and a compound carries its elements' errors in proportion.", "The states at the Fermi level are averaged over about 0.1 eV.", "A label such as Ca1 counts that element's sites, in the structure's order.", "The formation energy is relative to fcc Ca, fcc Pd (ferromagnetic in r²SCAN, unlike the real metal; the moments lower that metal by about 10 meV per Pd atom) and α-Ga.", "Our list of phases has no other structure of this formula, so none was compared."], "caution": "Some of these results are doubtful; see the notes after them.", "structure": {"cell": {"a": 5.777, "b": 4.298, "c": 8.476, "beta": 105.68}, "sites": [["Ca", "2e", 0.2083, 0.25, 0.4291], ["Ca", "2e", 0.7207, 0.25, 0.9276], ["Pd", "2e", 0.1619, 0.25, 0.7804], ["Ga", "2e", 0.656, 0.25, 0.2786]], "relaxed_in": "r²SCAN", "before_relaxation": {"source": "a calculated one from the Alexandria database", "space_group": "P2_1/m", "cell": {"a": 5.931, "b": 4.206, "c": 8.575, "beta": 107.13}, "sites": [["Ca", "2e", 0.2054, 0.25, 0.425], ["Ca", "2e", 0.7231, 0.25, 0.932], ["Pd", "2e", 0.1554, 0.25, 0.7819], ["Ga", "2e", 0.6459, 0.25, 0.2819]]}}, "values": {"formation_energy_eV_per_atom": -0.62, "energy_above_hull_meV_per_atom": 46, "cohesive_energy_eV_per_atom": 3.4, "band_gap_eV": 0.0, "states_at_fermi_level_per_eV_per_atom": 0.5, "unenhanced_sommerfeld_coefficient_mJ_per_K2_per_mol_of_atoms": 1.17, "density_g_per_cm3": 4.2, "volume_Å3_per_atom": 25.33, "magnetic_order": "ferromagnetic", "kind_of_order_is_decided_in_this_method": false, "net_moment_μB_per_formula_unit": 0.31, "dimensions_of_bonding": 3, "is_polar": false, "nearest_neighbours_Å": {"Pd–Ga": 2.5, "Ca–Pd": 3.06, "Ca–Ga": 3.1}, "neighbours": {"Ca1": "3 Pd (1 at 3.06 and 2 at 3.21 Å), 4 Ga (1 at 3.10, 1 at 3.18 and 2 at 3.21 Å) and 6 Ca (2 at 3.66, 2 at 3.82 and 2 at 3.90 Å)", "Ca2": "3 Ga (1 at 3.10 and 2 at 3.22 Å), 4 Pd (2 at 3.13 and 2 at 3.21 Å) and 6 Ca (2 at 3.78, 2 at 3.79 and 2 at 3.82 Å)", "Pd": "2 Ga at 2.50 Å (118° apart) and 7 Ca (1 at 3.06, 2 at 3.13 and 4 at 3.21 Å)", "Ga": "2 Pd at 2.50 Å (118° apart) and 7 Ca at 3.10 to 3.22 Å"}, "lowest_mixture_of_other_formulas": [{"formula": "Ca3Pd2Ga2", "space_group": "Pbcm", "share_of_atoms": 0.682, "formation_energy_eV_per_atom": -0.744, "structure_is_from": "the Materials Project"}, {"formula": "Ca5Pd2Ga", "space_group": "I4/mcm", "share_of_atoms": 0.22, "formation_energy_eV_per_atom": -0.56, "structure_is_from": "Alexandria"}, {"formula": "Ca28Ga11", "space_group": "Imm2", "share_of_atoms": 0.098, "formation_energy_eV_per_atom": -0.362, "structure_is_from": "the Materials Project"}], "energy_above_that_mixture_meV_per_atom": 46}, "notes_on_the_results": {"notes": ["The magnetic order is undecided, since a rougher run with opposed spins, which are slight within the atomic spheres, ended near or below parallel spins and wasn't followed up. DFT often gives a metal weak moments that the real one lacks, so this one's may not be real."]}, "run_times": {"relaxation_and_ground_state": ["The learned potential PET-MAD, first guess at the structure, which DFT may not use (8 atoms): 16 s on 4 vCPUs (AMD EPYC).", "r²SCAN single point, 7 runs (8 atoms): from 12 s (168 k-points, light settings) to 38 s (168 k-points, spin-polarised, light settings) on 4 vCPUs (AMD EPYC), summing to 2.9 min.", "r²SCAN single point, 6 runs: from 12 s (8 atoms, 432 k-points) to 24 s (8 atoms, 432 k-points, spin-polarised) on 16 vCPUs (AMD EPYC), summing to 1.7 min.", "r²SCAN relaxation, 2 runs (8 atoms, spin-polarised, 5 steps): 35 s (200 k-points) and 40 s (432 k-points) on 16 vCPUs (AMD EPYC).", "r²SCAN single point with band energies (8 atoms, 432 k-points, bands at 318 k-points, spin-polarised): 37 s on 16 vCPUs (AMD EPYC).", "Together these used 70 vCPU-minutes."]}}